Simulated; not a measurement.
{"formula": "NpCoGe2", "space_group": "Cmcm", "property": "orbital make-up of the electronic states", "method": {"name": "r²SCAN, with Löwdin's projections of the states", "program": "our DFT code", "known_error": "In our tests on 61 crystals, our DFT code and VASP agreed within 0.05 eV on a centre and 1 point on a share nine times in ten, but another choice of orbitals often changes a share by 10 to 60% of itself, and typically moves a centre by 0.1 eV, or by 0.3 for an early metal's d and 0.7 for a metal's p."}, "notes": ["Our DFT code projects the states on free atoms' orbitals, made orthogonal by Löwdin's method, and our own script averages over energy, so counts and shares are approximate.", "A shell's centre is the mean energy of the middle 80% of its filled states, over all its element's atoms, and its marks are the means around their 10% and 90% points. Its count includes its share of the bonds, so a formally empty shell has one too.", "Energies are from the Fermi level, and states are counted down to −12 eV, or −17 for Np 6d, Ge 4s and Ge 4p. A shell may have gaps between its marks, so its centre is a mean and needn't be a level. Weight in a distant band can pull a mark far out, and the centre too.", "In reality the 5f states of Np are much changed by spin–orbit coupling and by correlation, which are left out, so their figures are only a rough guide.", "Densities of states are of both spins, and are converged to about 5%, except beside narrow peaks and in dips. Those at the Fermi level are averaged over about 0.1 eV, so beside a steep edge they take in its tail.", "The rest of the states lies in shells that aren't named, such as most elements' outer s, or in no orbital, as between the atoms. Most metals' empty p shells aren't projected on, so their neighbours' counts and shares take in part of that weight.", "The d shell of Np is wide enough to take in part of the neighbours' states, so its weight in the filled states and at the Fermi level can be too high.", "The remaining notes are on the crystal's structure and ground state.", "A partly filled 5f shell has several states in r²SCAN, and a calculation can end in one that is up to 0.1 eV per atom above the lowest, with another gap and another ranking of the magnetic orders. In our tests, r²SCAN's volumes for metals with moments on uranium, plutonium or americium ran from 6% too small to 15% too large.", "The ground state's moments on neptunium are the spins alone, without the orbital moments that spin–orbit coupling brings. The real moments on neptunium, and their order, may be quite different, and in many such metals they vanish.", "DFT can miss strong correlation in the 5f bands of neptunium, so the real states at the Fermi level may be quite different.", "r²SCAN can give a metal moments that are too large, or that the real one lacks, and can choose the wrong order."], "caution": "The crystal's structure or ground state is in some doubt; see the notes after the results.", "structure": {"cell": {"a": 4.099, "b": 16.67, "c": 4.169}, "sites": [["Np", "4c", 0, 0.1091, 0.25], ["Co", "4c", 0, 0.3202, 0.25], ["Ge", "4c", 0, 0.4565, 0.25], ["Ge", "4c", 0, 0.7491, 0.25]], "relaxed_in": "r²SCAN", "starting_structure": "a calculated one from the Open Quantum Materials Database"}, "values": {"filled_shells": {"Np 6d": {"electrons_per_atom": 2.5, "centre_eV": -3.08, "lower_mark_eV": -9.1, "upper_mark_eV": -0.5}, "Np 5f": {"electrons_per_atom": 4.1, "centre_eV": -0.84, "lower_mark_eV": -1.7, "upper_mark_eV": -0.4}, "Co 3d": {"electrons_per_atom": 8.0, "centre_eV": -1.61, "lower_mark_eV": -3.4, "upper_mark_eV": -0.6}, "Ge 4s": {"electrons_per_atom": 1.3, "centre_eV": -8.94, "lower_mark_eV": -11.0, "upper_mark_eV": -4.7}, "Ge 4p": {"electrons_per_atom": 2.7, "centre_eV": -3.25, "lower_mark_eV": -7.0, "upper_mark_eV": -0.9}}, "states_at_the_fermi_level_per_eV_per_atom": 0.57, "mean_states_per_eV_per_atom_in_ranges_from_the_fermi_level": {"−1.5 to 0 eV": 1.68, "−0.3 to 0 eV": 0.7, "0 to 0.3 eV": 0.43, "0 to 1.5 eV": 0.79}, "shares_at_the_fermi_level_percent": {"Co 3d": 34, "Np 5f": 25, "Ge 4p": 19, "Np 6d": 16, "Ge 4s": 3, "the rest": 4}, "states_at_the_fermi_level_per_eV_per_atom_of_its_element": {"Np 6d": 0.37, "Np 5f": 0.56, "Co 3d": 0.76, "Ge 4s": 0.031, "Ge 4p": 0.22}}, "ground_state": {"method": "r²SCAN", "program": "our DFT code", "energy_above_hull_meV_per_atom": 0, "magnetic_order": "antiferromagnetic", "kind_of_order_is_decided_in_this_method": false}, "notes_on_the_results": {"notes": ["Within 1.5 eV of the Fermi level the density of states, per eV and atom and averaged over about 0.1 eV, is highest (2.76) at −0.75 eV. It stays above half of that from −1.58 to −0.48 eV, which reaches beyond those 1.5 eV. Within 1.5 eV of the Fermi level it is lowest (0.35) at +0.25 eV.", "The remaining notes are on the crystal's structure and ground state.", "Relaxing the crystal in its magnetic order failed or led to another order, so its structure is not its own minimum.", "Its orders lie further apart than couplings of spins could put them, mostly by their fillings of the 5f orbitals, so the order is in doubt."]}, "run_times": {"this_property": ["Our DFT code, r²SCAN single point with density of states (16 atoms, 225 k-points, 1,152-point k-mesh for the density of states, spin-polarised): 9.1 min on 16 vCPUs (Intel Xeon)."]}}